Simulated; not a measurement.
{"formula": "Al2Te2Se", "space_group": "Imm2", "property": "orbital make-up of the electronic states", "method": {"name": "r²SCAN+rVV10, with Löwdin's projections of the states", "program": "our DFT code", "known_error": "In our tests on 61 crystals, our DFT code and VASP agreed within 0.05 eV on a centre and 1 point on a share nine times in ten, but another choice of orbitals often changes a share by 10 to 60% of itself, and typically moves a centre by 0.1 eV, or by 0.3 for an early metal's d and 0.7 for a metal's p."}, "notes": ["Our DFT code projects the states on free atoms' orbitals, made orthogonal by Löwdin's method, and our own script averages over energy, so counts and shares are approximate.", "A shell's centre is the mean energy of the middle 80% of its filled states, over all its element's atoms, and its marks are the means around their 10% and 90% points. Its count includes its share of the bonds, so a formally empty shell has one too.", "Energies are from the valence-band top, and states are counted down to −17 eV. A shell may have gaps between its marks, so its centre is a mean and needn't be a level. Weight in a distant band can pull a mark far out, and the centre too.", "The shares of the highest filled and the lowest empty state are means over any states that are degenerate with them. Those within 0.3 eV can differ, since a flatter band nearby can outweigh that state.", "The rest of the states lies in shells that aren't named, such as most elements' outer s, or in no orbital, as between the atoms.", "These states are calculated without spin–orbit coupling, which would split Se 4p and Te 5p.", "The remaining notes are on the crystal's structure and ground state.", "The gap in r²SCAN+rVV10 is typically 20 to 30% too narrow, by our tests."], "values": {"filled_shells": {"Al 3p": {"electrons_per_atom": 1.8, "centre_eV": null, "lower_mark_eV": null, "upper_mark_eV": -1.5}, "Te 5s": {"electrons_per_atom": 1.7, "centre_eV": -11.02, "lower_mark_eV": -11.6, "upper_mark_eV": -6.8}, "Te 5p": {"electrons_per_atom": 4.3, "centre_eV": -2.47, "lower_mark_eV": -5.2, "upper_mark_eV": -0.8}, "Se 4p": {"electrons_per_atom": 4.6, "centre_eV": -2.02, "lower_mark_eV": -4.7, "upper_mark_eV": -0.4}}, "shares_within_0.3_eV_of_the_valence_band_top_percent": {"Se 4p": 75, "Te 5p": 21, "Al 3p": 1, "the rest": 2}, "shares_within_0.3_eV_of_the_conduction_band_bottom_percent": {"Al 3p": 45, "Te 5p": 14, "Te 5s": 6, "Se 4p": 3, "the rest": 32}, "shares_of_the_highest_filled_state_percent": {"Se 4p": 84, "Te 5p": 14, "the rest": 2}, "shares_of_the_lowest_empty_state_percent": {"Al 3p": 67, "Te 5s": 12, "Te 5p": 4, "the rest": 17}}, "structure": {"cell": {"a": 4.132, "b": 12.202, "c": 5.91}, "sites": [["Al", "4d", 0, 0.1529, 0], ["Te", "4d", 0, 0.3427, 0.2169], ["Se", "2a", 0, 0, 0.2362]], "relaxed_in": "r²SCAN+rVV10", "starting_structure": "a calculated one, made by putting other elements into a structure from the Materials Project or the Crystallography Open Database and relaxing it with the learned potential PET-OMat"}, "ground_state": {"method": "r²SCAN+rVV10", "program": "our DFT code", "energy_above_hull_meV_per_atom": 22, "magnetic_order": "none"}, "notes_on_the_results": {"notes": ["Part of Al 3p lies far down, among the s bands, which pull its lower mark down to −11.8 eV, and can pull its centre too, which comes out at −4.86 eV, so neither is given as a value."]}, "run_times": {"this_property": ["Our DFT code, r²SCAN+rVV10 single point with density of states (5 atoms, 7×7×7 k-mesh, 14×14×14 k-mesh for the density of states): 33 s on 16 vCPUs (AMD EPYC)."]}}